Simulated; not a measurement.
{"formula": "Zr9Mo4Ir", "space_group": "P6_3/mmc", "property": "relaxed structure and formation energy", "method": {"name": "r²SCAN", "program": "dft", "known_error": "On alloys and other crystals with few anions or none in our tests, it missed measured formation enthalpies by 0.05 eV per atom and volumes by 1.5% on average. Its competing phases and elements may have used any of our builds. Put on one zero, their energies agreed within 0.13 meV per atom in nine of ten, but about one magnetic run in fifty ended in another state."}, "notes": ["A learned potential took the relaxation's first steps, and DFT finished it. No distortion of lower symmetry was looked for, except any that an order of spins or orbitals brings, so the crystal may be unstable against one.", "The values with spin–orbit coupling rest on a further run, with no atom moved. All the others leave it out.", "The hull is built from a list of measured and predicted phases of these elements, in the same method. Most of those were relaxed by a learned potential and then loosely by DFT, which in a few left the potential's cell as it was.", "In our tests the cohesive energies of 22 transition metals missed by 0.4 eV per atom on average, and a compound carries its elements' errors in proportion.", "The states at the Fermi level are averaged over about 0.1 eV.", "A label such as Zr1 counts that element's sites, in the structure's order.", "The formation energy is relative to ω-Zr (lower in r²SCAN than its usual form), bcc Mo and fcc Ir.", "Our list of phases has no other structure of this formula, so none was compared."], "values": {"formation_energy_eV_per_atom": -0.2, "energy_above_hull_meV_per_atom": 19, "cohesive_energy_eV_per_atom": 5.98, "band_gap_eV": 0.0, "states_at_fermi_level_per_eV_per_atom": 0.91, "unenhanced_sommerfeld_coefficient_mJ_per_K2_per_mol_of_atoms": 2.14, "density_g_per_cm3": 8.04, "volume_Å3_per_atom": 20.61, "magnetic_order": "none", "formation_energy_with_spin_orbit_eV_per_atom": -0.201, "band_gap_with_spin_orbit_eV": 0.0, "states_at_fermi_level_with_spin_orbit_per_eV_per_atom": 0.86, "dimensions_of_bonding": 3, "is_polar": false, "nearest_neighbours_Å": {"Zr–Ir": 2.66, "Mo–Mo": 2.7, "Zr–Mo": 2.91}, "neighbours": {"Zr1": "2 Mo at 2.99 Å, 1 Ir at 3.22 Å and 10 Zr (4 at 3.26, 4 at 3.28 and 2 at 3.30 Å)", "Zr2": "1 Ir at 2.66 Å, 4 Mo (1 at 2.91, 1 at 3.07 and 2 at 3.11 Å) and 9 Zr at 3.17 to 3.61 Å", "Mo1": "6 Mo at 2.70 Å and 6 Zr at 3.07 Å [icosahedron]", "Mo2": "4 Mo (2 at 2.70 and 2 at 2.90 Å) and 8 Zr (2 at 2.91, 2 at 2.99 and 4 at 3.11 Å) [icosahedron]", "Ir": "9 Zr (6 at 2.66 and 3 at 3.22 Å)"}, "lowest_mixture_of_other_formulas": [{"formula": "ZrMo2", "space_group": "Fd-3m", "share_of_atoms": 0.429, "formation_energy_eV_per_atom": -0.13, "structure_is_from": "the Materials Project"}, {"formula": "Zr", "share_of_atoms": 0.357}, {"formula": "Zr2Ir", "space_group": "Pnma", "share_of_atoms": 0.214, "formation_energy_eV_per_atom": -0.765, "structure_is_from": "Alexandria"}], "energy_above_that_mixture_meV_per_atom": 19}, "structure": {"cell": {"a": 8.873, "c": 8.466}, "sites": [["Zr", "6h", 0.5427, 0.0854, 0.25], ["Zr", "12k", 0.1978, 0.3956, 0.0542], ["Mo", "2a", 0, 0, 0], ["Mo", "6h", 0.8909, 0.7818, 0.25], ["Ir", "2c", "1/3", "2/3", 0.25]], "relaxed_in": "r²SCAN", "before_relaxation": {"source": "a guess, made by putting other elements into another crystal's structure, and relaxing or resizing it with learned potentials", "space_group": "P6_3/mmc", "cell": {"a": 8.853, "c": 8.541}, "sites": [["Zr", "6h", 0.5426, 0.0852, 0.25], ["Zr", "12k", 0.1977, 0.3954, 0.0545], ["Mo", "2a", 0, 0, 0], ["Mo", "6h", 0.8908, 0.7816, 0.25], ["Ir", "2c", "1/3", "2/3", 0.25]]}}, "notes_on_the_results": {"notes": ["The relaxed crystal is itself among the listed phases, one built by analogy with a form of Zr₉Mo₄Co.", "No lower state came from starting with parallel or opposed spins."]}, "run_times": {"relaxation_and_ground_state": ["The learned potential PET-MAD, first guess at the structure, which DFT may not use (28 atoms): 10 s on 4 vCPUs (AMD EPYC).", "r²SCAN single point, 3 runs (28 atoms): from 27 s (80 k-points, light settings) to 37 s (3×3×3 k-mesh, spin-polarised) on 4 vCPUs (Intel Xeon), summing to 99 s.", "r²SCAN single point, 19 runs: from 19 s (28 atoms, 80 k-points, spin-polarised, light settings) to 98 s (56 atoms, 40 k-points, spin-polarised, light settings) on 16 vCPUs (Intel Xeon), summing to 14 min.", "r²SCAN relaxation (28 atoms, 5×5×5 k-mesh, 5 steps): 39 s on 16 vCPUs (Intel Xeon).", "r²SCAN single point with band energies (28 atoms, 5×5×5 k-mesh, bands at 58 k-points): 45 s on 16 vCPUs (Intel Xeon).", "r²SCAN single point with density of states (28 atoms, 4×4×4 k-mesh, 8×8×8 k-mesh for the density of states): 35 s on 16 vCPUs (Intel Xeon).", "r²SCAN+SOC single point with density of states (28 atoms, 4×4×4 k-mesh, 8×8×8 k-mesh for the density of states): 2.3 min on 16 vCPUs (Intel Xeon).", "Together these used 4.9 vCPU-hours."]}}